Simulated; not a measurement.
{"formula": "TiN", "space_group": "Fm-3m", "property": "relaxed structure and ground state", "method": {"name": "r²SCAN", "program": "dft", "in_general": "The crystal is relaxed with density functional theory in a plane-wave PAW code, using r²SCAN, a meta-GGA functional, with spin. DFT starts from a learned potential's guess (PET-MAD or PET-OMat) where that lies near the starting structure, and from the starting structure too where the guess goes far. A few collinear magnetic orders are tried wherever a moment survives, and the relaxation keeps the starting symmetry unless such an order lowers it. All this is at 0 K, for perfectly ordered crystals, without zero-point energy, spin–orbit coupling, a Hubbard U or long-range dispersion forces."}, "structure": {"cell": {"a": 4.232}, "sites": [["Ti", "4a", 0, 0, 0], ["N", "4b", 0.5, 0.5, 0.5]], "relaxed_in": "r²SCAN", "starting_structure": "a measured one from the Crystallography Open Database", "before_relaxation": {"space_group": "Fm-3m", "cell": {"a": 4.238}, "sites": [["Ti", "4a", 0, 0, 0], ["N", "4b", 0.5, 0.5, 0.5]]}}, "values": {"volume_Å3_per_atom": 9.48, "density_g_per_cm3": 5.42, "formation_energy_eV_per_atom": -1.943, "cohesive_energy_eV_per_atom": 6.68, "band_gap_eV": 0.0, "magnetic_order": "none"}, "measured": ["Measured at an unlisted temperature: a = 4.238 Å (Acta Chemica Scandinavica, 1954; COD 1100036). The relaxed volume is 0.4% smaller."], "notes_on_the_results": {"notes": ["Relaxed TiN: space group Fm-3m, 2 atoms in the primitive cell, 9.48 Å³ per atom, 5.42 g/cm³", "Neighbours: Ti has 6 N at 2.12 Å and 12 Ti at 2.99 Å [TiN₆ octahedron]. N has 6 Ti at 2.12 Å.", "Formation energy: −1.943 eV per atom, from ω-Ti (space group P6/mmm, lower in r²SCAN than its usual form) and N₂ molecules.", "Cohesive energy: 6.68 eV per atom, from free atoms. The elements' own are Ti 4.68, N 4.79. The calculated values leave out spin–orbit coupling.", "Magnetism: no moments. No lower state came from starting with parallel spins.", "Band gap (r²SCAN): none, so it is a metal. The density of states at the Fermi level, averaged over about 0.1 eV, is 0.41 per eV per atom."]}, "run_times": {"this_calculation": ["r²SCAN single point, 4 runs (2 atoms): from 1 s (14×14×14 k-mesh, light settings) to 3 s (14×14×14 k-mesh, spin-polarised, light settings) on 4 vCPUs (Intel Xeon), summing to 9 s.", "r²SCAN relaxation, 2 runs (2 atoms): 4 s (17×17×17 k-mesh, 4 steps) and 5 s (22×22×22 k-mesh, 3 steps) on 4 vCPUs.", "r²SCAN single point with band energies (2 atoms, 13×13×13 k-mesh, bands at 332 k-points): 2 s on 4 vCPUs (Intel Xeon 6975P-C).", "Together these used 80 vCPU-seconds."]}}